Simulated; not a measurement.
{"formula": "Hg4BeSe5", "space_group": "I-4", "property": "point defect", "of": {"defect": "N on Se's site", "site": ["Se", "8g", 0.0843, 0.8201, 0.789]}, "method": {"name": "r²SCAN+rVV10 supercell at one k-point, searched from several starting structures in PBEsol, corrected for its size, and set against HSE06's band edges", "program": "VASP 6.6.1, with our DFT code for the band edges and the permittivity, and pydefect 0.10.1 for the correction", "known_error": "Twenty-four acceptors' levels were 0.26 eV from measured ones on average, and mostly too deep; formation energies were 0.5 eV off for Schottky and Frenkel pairs, nearly all in halides, and a like calculation of neutral oxygen vacancies was 0.8 eV off."}, "notes": ["Charges from +1 to −1 were calculated, in a supercell of 50 atoms whose images lie 11.1 Å apart. There, at one mean-value k-point, away from Γ, VASP relaxed eleven defect structures with PBEsol, and then, with r²SCAN+rVV10, the best at each charge that the defect held. A relaxation stops, often at its first step in the second functional, once it is predicted to gain under 4 meV more in the first or 8 meV in the second, and that gain is counted. One that runs out of steps may have up to 50 meV left. The size correction (after Kumagai and Oba) uses a static permittivity of 18.8 to 20.0 by axis, from our DFT code's perturbation theory with r²SCAN. That functional gives this crystal a direct gap of only 0.16 eV, so the permittivity is a rough one, from a coarse k-mesh that avoids the points of high symmetry. Of two sites it is on the one that is lowest at a charge of −1, by 0.58 eV in PBEsol. Its other charges were started only there, and on another site its levels may differ.", "N₂ is taken as no richer than at 1000 K and 1 bar, and all else is at 0 K.", "The remaining notes are on the crystal's structure and ground state.", "With spin–orbit coupling a gap in r²SCAN+rVV10 is usually too narrow, so it needn't be nearer the real one than the gap without."], "caution": "Some of these results are doubtful; see the notes after them.", "structure": {"cell": {"a": 9.336, "c": 5.957}, "sites": [["Hg", "8g", 0.1011, 0.2874, 0.4983], ["Be", "2a", 0, 0, 0], ["Se", "2c", 0, 0.5, 0.25], ["Se", "8g", 0.0843, 0.8201, 0.789]], "relaxed_in": "r²SCAN+rVV10", "starting_structure": "a calculated one, made by putting other elements into a structure from the Materials Project or the Crystallography Open Database and relaxing it with the learned potential PET-OMat"}, "values": {"host_band_gap_eV": 0.62, "stable_charges": [1, -1], "further_charges_may_be_stable": true, "transition_levels": [{"charges": "+1/-1", "above_valence_band_eV": 0.06, "below_conduction_band_eV": 0.56}], "formation_energy_with_fermi_level_at_valence_band_top_eV": {"+1": 3.45, "-1": 3.57}, "formation_energy_with_fermi_level_in_mid_gap_eV": 3.26, "growth_for_these_energies": {"favours_the_defect": "most", "chemical_potentials_from_elements_at_0_K_eV": {"N": -1.03, "Se": -0.47}, "in_equilibrium_with": ["the phases into which the crystal would decompose, in its place", "N₂ gas at 1000 K and 1 bar", "solid BeSe from the Materials Project", "solid Be₃N₂ from the Materials Project"]}}, "ground_state": {"method": "r²SCAN+rVV10", "program": "our DFT code", "energy_above_hull_meV_per_atom": 35, "magnetic_order": "none"}, "notes_on_the_results": {"notes": ["Aligned by the mean electrostatic potential, HSE06's valence-band top lies 0.24 eV below r²SCAN+rVV10's, and its conduction-band bottom 0.25 eV above r²SCAN+rVV10's, whose gap is 0.12 eV with the supercell's settings. Spin–orbit coupling is left out, and may narrow that gap by up to a few tenths of an eV. Unless it is said below, a deep level stays put while those edges move, so its depth changes by that edge's shift.", "The level (+1/−1) takes more than one electron at once, but there the charge 0 lies 0.05 eV higher by a hydrogen-like estimate, so near that a negative U isn't shown.", "At a charge of −1, it has 1 Be at 1.63 Å and 3 Hg at 2.21 Å, where Se had 1 Be at 2.24 Å and 3 Hg at 2.65 to 2.69 Å. At a charge of +1, it has 1 Be at 1.64 Å, 1 Se at 1.95 Å and 2 Hg at 2.26 to 2.30 Å, where Se had 1 Be at 2.24 Å and 3 Hg at 2.65 to 2.69 Å (of which 1 Hg is now 4.32 Å away), and lies 1.1 Å off the site, and one Se atom has moved 0.8 Å towards the defect's site.", "These energies put the crystal 35 meV per atom above its competing phases of other formulas, so it is taken as level with them, which narrows the chemical potentials' range or fixes them.", "The level (+1/−1) lies so near the valence-band top that the charge +1 may not be stable. Only the nearest neighbours are listed, so longer bonds may be left out.", "The remaining notes are on the crystal's structure and ground state.", "In r²SCAN+rVV10, a gap as narrow as this crystal's is often half the real one, or less."]}, "run_times": {"this_property": ["Our DFT code, r²SCAN single point, 2 runs (10 atoms): 8 s (32 k-points) and 15 s (160 k-points) on 4 vCPUs (AMD EPYC).", "Our DFT code, r²SCAN single point with band energies (10 atoms, 96 k-points, bands at 91 k-points): 10 s on 16 vCPUs (AMD EPYC).", "Our DFT code, r²SCAN single point with band energies, 2 runs (10 atoms, 96 k-points, bands at 3 k-points): 10 s each on 4 vCPUs (AMD EPYC).", "Our DFT code, HSE06 single point (10 atoms, 81 k-points): 86 s on 16 vCPUs (Intel Xeon).", "Our DFT code, HSE06 single point with band energies (10 atoms, 81 k-points, bands at 3 k-points): 81 s on 16 vCPUs (AMD EPYC).", "Our DFT code, r²SCAN single point with band energies (10 atoms, 81 k-points, bands at 4 k-points): 15 s on 4 vCPUs (Intel Xeon 6975P-C).", "Our DFT code, r²SCAN DFPT permittivity and Born charges with their ground state (10 atoms, 45 k-points): 12 min on 4 vCPUs (Intel Xeon 6975P-C).", "Our DFT code, r²SCAN DFPT Γ-point phonons with their ground state (10 atoms, 45 k-points): 93 min on 4 vCPUs (AMD EPYC).", "pydefect, finite-size charge corrections, 10 runs: 2 to 4 s each on 4 vCPUs, summing to 24 s.", "Its runs, timed or not, include those on the perfect crystal, and any on an element, but not those behind its hull of competing phases."]}}